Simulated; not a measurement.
{"formula": "BaTiO3", "space_group": "P4mm", "property": "a dopant's or impurity's charge states, levels and formation energy", "of": {"defect": "interstitial B"}, "series": ["Guests between the atoms in BaTiO3 (P4mm)", "B between the atoms in different crystals"], "results": {"r²SCAN": {"method": {"name": "r²SCAN supercell at one k-point, searched from several starting structures in PBEsol, corrected for its size, and set against HSE06's band edges, with the energies of the states that are stable or nearly so from a larger supercell of 130 atoms", "program": "VASP 6.6.1 for the supercells and the alignment of the band edges, and our DFT code for the host's permittivities, gap in HSE06 and competing phases, with our own scripts for the search, the relaxations and the size correction", "known_error": "As it's run here, against 10 measured levels of interstitials (all in Si or Ge), this method was 0.08 eV off on average, or 7% of the gap (18% at worst), where guessing mid-gap is 27% off. Any that it didn't find in the gap (2) count as at its edge. That passed our mark. The tests of the method as it's run here weren't blind: the calculation, and our rules for which values count, were refined after results on those cases had been seen, though nothing was fitted to them. Formation energies were checked only for 8 interstitial 3d metals in Si, and were 0.43 eV (16%) from measured ones on average, and mostly too low.", "formation_energies": "They are VASP's, all lowered by 0.42 eV, which is our DFT code's difference from it on single points at a charge of +3, each with its own elements. That is because VASP's PAW files here are lighter. The codes' difference can change with the guest's valence and bonds, so at another charge most of that shift may not apply."}, "values": {"host_band_gap_in_HSE06_eV": 3.31, "stable_charges": [3, 2, 1, 0], "transition_levels": [{"charges": "+3/+2", "rests_on": "a hydrogen-like model with r²SCAN's band mass", "above_valence_band_eV": 3.3, "below_conduction_band_eV": 0.01, "kind": "shallow donor"}, {"charges": "+2/+1", "rests_on": "a hydrogen-like model with r²SCAN's band mass", "above_valence_band_eV": 3.3, "below_conduction_band_eV": 0.0, "kind": "shallow donor"}, {"charges": "+1/0", "rests_on": "a hydrogen-like model with r²SCAN's band mass", "above_valence_band_eV": 3.31, "below_conduction_band_eV": 0.0, "kind": "shallow donor"}], "formation_energy_with_fermi_level_at_valence_band_top_eV": {"+3": -6.67, "+2": -3.37, "+1": -0.07, "0": 3.24}, "formation_energy_with_fermi_level_in_mid_gap_eV": -1.71, "growth_for_these_energies": {"favours_the_defect": "most", "chemical_potentials_from_elements_at_0_K_eV": {"B": -0.6}, "in_equilibrium_with": ["solid TiB₂ from the Materials Project", "solid BaB₂O₄ from the Materials Project", "solid Ba₇Ti(BO₃)₆ (structure by analogy)"]}}, "bader_charges": {"method": "Bader's partition of r²SCAN's density in our DFT code, on VASP's structures and spins, in units of e. They are usually much smaller than formal charges.", "by_the_cell's_charge": {"+3": {"guest": 2.36, "nearest_neighbours": [{"element": "O", "count": 3, "mean_charge": -1.52, "in_the_perfect_crystal": -1.3}]}}}, "second_code": {"method": "Our DFT code repeated the stable states in r²SCAN as single points on VASP's structures and spins, with its own PAW files and its own energies of the elements. It then searched each for a lower electronic state, with the spin free and the atoms held. The structures, the band edges, any change in a larger supercell and any hydrogen-like estimate are taken from the first calculation, so those aren't checked.", "formation_energy_from_the_elements_in_mid_gap": {"dft_eV": -2.31, "difference_as_percent": -22.2}, "search_by_charge": {"+3": "It found no state more than 0.05 eV lower."}}}, "HSE06": {"method": {"name": "HSE06 supercell at one k-point, with the atoms relaxed from where r²SCAN left them after a search in PBEsol, and corrected for its size, with r²SCAN's changes of energy in a larger supercell of 130 atoms", "program": "Our DFT code, after the semilocal runs in VASP 6.6.1, with our own scripts for the search, the relaxations and the size correction", "known_error": "As it's run here, against 9 measured levels of interstitials (all in Si or Ge), this method was 0.13 eV off on average, or 12% of the gap (28% at worst), where guessing mid-gap is 26% off. Any that it didn't find in the gap (2) count as at its edge. That missed our pass mark, since it lacked over a fifth of the levels. It gave no value for 1 more. The tests of the method as it's run here weren't blind: the calculation, and our rules for which values count, were refined after results on those cases had been seen, though nothing was fitted to them."}, "values": {"host_band_gap_eV": 3.35, "stable_charges": [3, 2, 1, 0], "transition_levels": [{"charges": "+3/+2", "rests_on": "a hydrogen-like model with r²SCAN's band mass", "above_valence_band_eV": 3.35, "below_conduction_band_eV": 0.0, "kind": "shallow donor"}, {"charges": "+2/+1", "rests_on": "a hydrogen-like model with r²SCAN's band mass", "above_valence_band_eV": 3.35, "below_conduction_band_eV": 0.0, "kind": "shallow donor"}, {"charges": "+1/0", "rests_on": "a hydrogen-like model with r²SCAN's band mass", "above_valence_band_eV": 3.35, "below_conduction_band_eV": 0.0, "kind": "shallow donor"}]}}, "DD-RSH-CAM": {"method": {"name": "DD-RSH-CAM supercell at one k-point, with the atoms relaxed from where r²SCAN left them after a search in PBEsol, and corrected for its size, with r²SCAN's changes of energy in a larger supercell of 130 atoms", "program": "Our DFT code, after the semilocal runs in VASP 6.6.1, with our own scripts for the search, the relaxations and the size correction", "known_error": "As it's run here, against 9 measured levels of interstitials (all in Si or Ge), this method was 0.23 eV off on average, or 20% of the gap (54% at worst), and mostly too high, where guessing mid-gap is 26% off. Any that it didn't find in the gap (2) count as at its edge. That missed our pass mark, since it lacked over a fifth of the levels. It gave no value for 1 more. The tests of the method as it's run here weren't blind: the calculation, and our rules for which values count, were refined after results on those cases had been seen, though nothing was fitted to them."}, "values": {"stable_charges": null, "transition_levels": null}}}, "formation_energy_from_the_elements_in_mid_gap": {"about": "The guest comes from its element at 0 K, and any atom that it replaces returns to its own, so no compound limits their chemical potentials. The Fermi level is in the middle of HSE06's gap, and each method has its own lowest charge there. The elements have r²SCAN's structures and magnetic orders in each method, but for weak moments and moves worth under 0.05 eV, and any change that r²SCAN found in a larger supercell is added in each. Unless it's noted otherwise, the r²SCAN and rev-vdW-DF2 values are VASP's, shifted by our DFT code's difference from it on single points in r²SCAN. The HSE06 value comes from the same code and supercells as its levels, with no dispersion forces. The rev-vdW-DF2 value comes from single points in VASP on r²SCAN's structures and spins, at each charge within 0.5 eV of the lowest in r²SCAN. HSE06's and rev-vdW-DF2's formation energies haven't been checked against measurements. The shift of VASP's values is 0.42 eV downwards.", "r²SCAN": {"program": "VASP, shifted towards our DFT code", "charge": 3, "energy_eV": -2.31}, "HSE06": {"program": "our DFT code", "charge": 3, "energy_eV": -2.6, "by_charge_with_fermi_level_at_valence_band_top_eV": {"+3": -7.62}}, "rev-vdW-DF2": {"program": "VASP, shifted towards our DFT code", "charge": 3, "energy_eV": -2.02}, "agreement": {"on_the_sign": "they agree", "spread_eV": 0.58, "spread_as_percent_of_the_mean_size": 25}}, "explaining_quantities": {"about": "These are for the first supercell, and the charges that came out stable, except those whose energy is only an estimate. Each functional relaxes from the last one's structure, and stops once it's predicted to gain under 8 meV more (16 in r²SCAN, after its first step), so distances may be a few hundredths of an Å off its own minimum, or still the last one's. One k-point can split bonds that should be equal, by as much as 6% for a soft centre in a narrow gap, and so a splitting of that size doesn't show a real distortion. A guest's move off its site may be false too. Orbitals are Kohn–Sham ones at the supercell's one k-point, which misses the band edges, and count from that functional's own valence-band top with no correction for the cell's charge, so they aren't transition levels. The nearest atoms needn't all be bonded.", "host_band_edges_on_r²SCAN's_structure_with_the_mean_potentials_aligned": {"r²SCAN": {"valence_band_top_eV": 0.0, "conduction_band_bottom_eV": 2.18}, "HSE06": {"valence_band_top_eV": -0.72, "conduction_band_bottom_eV": 2.58}}, "r²SCAN": {"moments_and_shares": "within VASP's atomic spheres", "by_charge": {"+3": {"nearest_atoms_Å": {"O": [1.37, 1.39, 1.39], "Ti": [2.54]}, "largest_move_of_a_host_atom_Å": 0.74, "the_cell's_moment_μB": 0, "highest_filled_orbital": {"eV": -0.4, "percent_on_the_guest": 0}, "lowest_empty_orbital": {"eV": 2.46, "percent_on_the_guest": 0}}}}, "HSE06": {"moments_and_shares": "Hirshfeld's and Voronoi's, in our DFT code", "by_charge": {"+3": {"nearest_atoms_Å": {"O": [1.36, 1.38, 1.38], "Ti": [2.54]}, "largest_move_of_a_host_atom_Å": 0.76, "the_cell's_moment_μB": 0, "highest_filled_orbital": {"eV": -0.43, "percent_on_the_guest": 0}, "lowest_empty_orbital": {"eV": 3.72, "percent_on_the_guest": 0}}}}, "DD-RSH-CAM": {"moments_and_shares": "Hirshfeld's and Voronoi's, in our DFT code", "by_charge": {"+3": {"is_settled": false, "nearest_atoms_Å": {"O": [1.35, 1.37, 1.37], "Ti": [2.52]}, "largest_move_of_a_host_atom_Å": 0.78, "the_cell's_moment_μB": 0, "highest_filled_orbital": {"eV": -0.42, "percent_on_the_guest": 0}, "lowest_empty_orbital": {"eV": 4.72, "percent_on_the_guest": 0}}, "+2": {"is_settled": false, "nearest_atoms_Å": {"O": [1.34, 1.36, 1.37], "Ti": [2.47]}, "largest_move_of_a_host_atom_Å": 0.84, "the_cell's_moment_μB": 1, "moment_on_the_guest_μB": 0.0, "highest_filled_orbital": {"eV": 1.71, "percent_on_the_guest": 0}, "lowest_empty_orbital": {"eV": 4.84, "percent_on_the_guest": 0}}}}}, "structure": {"host": {"relaxed_in": "r²SCAN", "relaxed_by": "our DFT code", "cell": {"a": 3.972, "c": 4.113}, "sites": [["Ba", "1a", 0, 0, 0], ["Ti", "1b", 0.5, 0.5, 0.4818], ["O", "1b", 0.5, 0.5, 0.0394], ["O", "2c", 0.5, 0, 0.5223]], "starting_structure": "a measured one from the Crystallography Open Database"}, "defect_in_r²SCAN": {"supercell_vectors_Å": [[-3.972, -7.944, -4.113], [3.972, -7.944, 4.113], [-7.944, 3.972, 4.113]], "the_16_nearest_atoms_from_the_guest_by_charge_Å": {"+3": [["O", 1.37, 0.0, 0.02], ["O", -0.56, 1.27, 0.0], ["O", -0.57, -1.27, 0.0], ["Ti", 1.41, 2.11, -0.17], ["Ti", 1.41, -2.12, -0.16], ["Ba", -0.8, -0.01, 2.43], ["Ba", -0.82, -0.01, -2.48], ["O", -2.88, 0.0, 0.03], ["O", 1.26, 1.98, -1.98], ["O", 1.26, -2.0, -1.98], ["O", 1.26, 2.01, 2.12], ["O", 1.26, -2.01, 2.13], ["Ti", -2.85, 1.88, -0.14], ["Ti", -2.82, -1.94, -0.15], ["Ba", 3.22, 0.0, 2.0], ["O", 3.24, -2.03, 0.0]]}}}, "notes": {"on all the methods": ["By its imaginary polar vibration the perfect crystal would distort at 0 K, and these numbers are for the undistorted form.", "Charges from +3 to −1 were calculated, in a supercell of 60 atoms whose images lie 9.8 Å apart. There, at one mean-value k-point, away from Γ, VASP relaxed 39 defect structures with PBEsol, and then, with r²SCAN, the best at each charge that the defect held. A relaxation stops, often at its first step in the second functional, once it is predicted to gain under 4 meV more in the first or 8 meV in the second (16 after its first step), and that gain is counted. One that runs out of steps may have up to 50 meV left. The size correction (after Kumagai and Oba) uses a static permittivity taken as 21 to over 200 by axis. In our DFT code's perturbation theory with r²SCAN a polar vibration is imaginary, at 130i cm⁻¹, so the crystal has no static permittivity of its own, and that vibration is taken as real and very soft. Of the structures in PBEsol, 12 began from random places, at a charge of +3. Where PBEsol left other forms near the best there, the lowest few were relaxed in r²SCAN too. Last, one in PBEsol began from the best structure of a nearby charge. That stage, with its finds carried to nearby charges, lowered the first supercell's own state by 0.21 eV at +3.", "Only its likeliest places and some random ones were calculated, so a lower one may have been missed.", "A guest that takes a host atom's site, and leaves that atom between the others, can count as this defect too, but the search often misses such forms. The values aren't compared with those of the two as separate defects, which may cost less.", "Every value leaves out spin–orbit coupling, which in r²SCAN hardly changes the host's gap.", "The host was relaxed with its symmetry kept. On a coarser k-mesh that both codes took, VASP's gap with the supercell's PAW files differs from our DFT code's in HSE06 by −0.095 eV (−2.9%), and in DD-RSH-CAM by −0.104 eV (−2.4%). The conduction-band bottom is set by our DFT code's gap, so depths below it from VASP's cells would change by as much against VASP's own.", "DD-RSH-CAM's share of exact exchange comes from the electronic permittivity in r²SCAN, and wasn't made self-consistent. Fitted to the screening in the random-phase approximation on r²SCAN's bands, its inverse range is 1.45 Å⁻¹.", "The search can still miss a lower structure. In 91 settled defects of a random sample, twelve further random starting structures at each charge that they held lowered the least energy at some Fermi level by over 0.1 eV in 11, in r²SCAN's first supercell. The median of those falls was 0.4 eV (17% of the gap), and the largest 1.9 eV. Counting unstable charges too, 27 of 424 states fell by over 0.1 eV. This record's values include no such further random structures.", "At a charge of +3, the stage with random starts replaced the search's earlier state, for a gain of under 0.5 eV. That earlier state didn't go on to any larger supercell or hybrid, where it could be the lower. ", "To scale any error here, 0.1 eV is 3% of this crystal's gap in HSE06. The tests and other runs of ours that the methods' notes cite mostly used earlier builds of the programs."], "on r²SCAN": ["Aligned by the mean electrostatic potential, HSE06's valence-band top lies 0.73 eV below r²SCAN's, and its conduction-band bottom 0.40 eV above r²SCAN's, whose gap is 2.18 eV with the supercell's settings. Unless it is said below, a deep level stays put while those edges move, so its depth changes by that edge's shift.", "With r²SCAN, VASP also relaxed the states that are stable or nearly so in a larger supercell, of 130 atoms whose images lie 12.6 Å apart, and corrected them likewise. That changed their energies by −0.02 eV at +3. The results include those changes, while the structures are the first cell's. Any other charge takes the change of the nearest one that was repeated. Counting from the valence-band top, the first cell alone gave (+3/+2) shallow, under 0.01 eV from the conduction-band bottom by a hydrogen-like model; (+2/+1) shallow, under 0.01 eV from the conduction-band bottom by a hydrogen-like model; (+1/0) shallow, under 0.01 eV from the conduction-band bottom by a hydrogen-like model.", "The level (+3/+2) is shallow: no deeper state of its electron was found by a search that began in PBEsol, and a hydrogen-like model with a calculated band mass of 0.67 free-electron masses binds it by under 0.01 eV. The level (+2/+1) is shallow: no deeper state of its electron was found by a search that began in PBEsol, and a hydrogen-like model with a calculated band mass of 0.67 free-electron masses binds it by under 0.01 eV. The level (+1/0) is shallow: no deeper state of its electron was found by a search that began in PBEsol, and a hydrogen-like model with a calculated band mass of 0.67 free-electron masses binds it by under 0.01 eV.", "At a charge of +3, it has 3 O at 1.38 Å, and 2 O atoms have moved 0.7 Å towards it.", "From its element at 0 K, whatever else that would form, it costs 0.60 eV less.", "With the Fermi level at the valence-band top, the formation energy is 8.51 eV at a charge of −1. By these runs that charge is never stable, and in a larger cell the defect may not keep it.", "O₂ is taken as no richer than at 1000 K and 1 bar, and all else is at 0 K. With the Fermi level less than 2.22 eV above the valence-band top its energy is below zero, so it would form until it had pushed the Fermi level back.", "In such a compound of Ti, HSE06's gap may be too wide as well as too narrow, and the levels' depths err with it. The edges' error also passes into the formation energies of charged states, and of those with a shallow or localised carrier.", "The chemical potentials rest on energies at 0 K in r²SCAN, by our DFT code, of the elements, the host and any competing phases, each relaxed within its symmetry and searched for lower magnetic states in small cells. Those phases were picked from lists of known and predicted crystals by earlier calculations and learned potentials' estimates, so one may have been missed. Unmeasured cells that seem to be only the host with a little of the guest weren't counted.", "The potentials depend on a compound of which our lists have no measured structure. If it isn't really so stable, the defect would usually cost less.", "Only the nearest neighbours are listed, so longer bonds may be left out."], "on HSE06": ["Our DFT code then relaxed the perfect cell and five of the defect's structures in HSE06, on the same lattice. The perfect cell's atoms moved by up to 0.03 Å, which gained 0.16 eV, and the defect's structures were given the same moves beforehand. The valence-band top and the gap of 3.35 eV are HSE06's by our DFT code for the crystal's own cell, whose atoms were relaxed likewise, but on a k-mesh and with its symmetry kept. That widened the gap by 0.04 eV.", "At each structure's end our DFT code searched for a lower electronic state, with the net spin free. The atoms were held in that search, so it can miss a state that is lower only once they have moved. For the states that count it found none more than 0.03 eV lower.", "With r²SCAN, VASP also relaxed the states that are stable or nearly so in a larger supercell, of 130 atoms whose images lie 12.6 Å apart, and corrected them likewise. That changed their energies by −0.02 eV at +3. HSE06 wasn't run in that cell, and its energies at those charges are given the same changes. Any other charge takes the change of the nearest one that was repeated.", "As the Fermi level rises through the gap, the defect's charge goes from +3 to +2, then +1, then 0. (+3/+2) is shallow: no deeper state of its electron was found, and a hydrogen-like model with a calculated band mass of 0.67 free-electron masses binds it by under 0.01 eV. (+2/+1) is shallow: no deeper state of its electron was found, and a hydrogen-like model with a calculated band mass of 0.67 free-electron masses binds it by under 0.01 eV. (+1/0) is shallow: no deeper state of its electron was found, and a hydrogen-like model with a calculated band mass of 0.67 free-electron masses binds it by under 0.01 eV. No negative state was found to be stable in the gap.", "Counting from the valence-band top, the study from r²SCAN's energies, in HSE06's gap of 3.31 eV on r²SCAN's structure, has (+3/+2) shallow, under 0.01 eV from the conduction-band bottom by a hydrogen-like model; (+2/+1) shallow, under 0.01 eV from the conduction-band bottom by a hydrogen-like model; (+1/0) shallow, under 0.01 eV from the conduction-band bottom by a hydrogen-like model.", "At a charge of +3, it has 3 O at 1.37 Å, and 2 O atoms have moved 0.8 Å towards it.", "The defect's own relaxation in HSE06 gained 0.07 eV at +3, 0.32 eV at +2, 0.15 eV at +1, 0.13 eV at 0 and 0.36 eV at −1.", "A shallow level's depth isn't the hybrid's own, since the model takes the mass and permittivity that the study in r²SCAN used. In such a compound of Ti, HSE06's gap may be too wide as well as too narrow, and the levels' depths err with it.", "Only the nearest neighbours are listed, so longer bonds may be left out."], "on DD-RSH-CAM": ["Our DFT code then relaxed the perfect cell and five of the defect's structures in DD-RSH-CAM, on the same lattice. The perfect cell's atoms moved by up to 0.04 Å, which gained 0.24 eV, and the defect's structures were given the same moves beforehand. The valence-band top and the gap of 4.31 eV are DD-RSH-CAM's by our DFT code for the crystal's own cell, whose atoms were relaxed likewise, but on a k-mesh and with its symmetry kept. That widened the gap by 0.05 eV. DD-RSH-CAM's share of exact exchange falls from 100% at short range to 18% at long range, which is the inverse of the crystal's electronic permittivity, and is half way between at 0.3 Å. Where a band edge is made of d levels whose shell isn't full, DD-RSH-CAM's gap can be far too wide: by 1 to 3 eV in the monoxides from MnO to NiO (Liu et al., 2020, J. Phys.: Condens. Matter 32, 015502). In our tests it is 0.7 eV too wide in TiO₂, whose shell is empty, and in LiCoO₂, whose cobalt has no moment, it is 6.5 eV where HSE06 gives 4.2.", "At each structure's end our DFT code searched for a lower electronic state, with the net spin free. The atoms were held in that search, so it can miss a state that is lower only once they have moved. For the states that count it found none more than 0.03 eV lower.", "With r²SCAN, VASP also relaxed the states that are stable or nearly so in a larger supercell, of 130 atoms whose images lie 12.6 Å apart, and corrected them likewise. That changed their energies by −0.02 eV at +3. DD-RSH-CAM wasn't run in that cell, and its energies at those charges are given the same changes. Any other charge takes the change of the nearest one that was repeated.", "Its levels in DD-RSH-CAM aren't settled, since the perfect crystal itself gains 0.11 eV in that hybrid, on r²SCAN's lattice, by the distortion that the defect sets off.", "Counting from the valence-band top, the study from r²SCAN's energies, in HSE06's gap of 3.3 eV, has (+3/+2) shallow, under 0.01 eV from the conduction-band bottom by a hydrogen-like model; (+2/+1) shallow, under 0.01 eV from the conduction-band bottom by a hydrogen-like model; (+1/0) shallow, under 0.01 eV from the conduction-band bottom by a hydrogen-like model.", "These further numbers aren't settled. By DD-RSH-CAM's own states, at +3, +2, +1, 0 and −1, (+3/+2) lies 0.32 eV below the conduction-band bottom."]}, "run_times": ["HSE06 single point, with a search for lower states, in our DFT code (60 atoms): 375 s on 8 vCPUs (Intel Xeon).", "HSE06 relaxation, with a search for lower states, in our DFT code, 6 runs (60 to 61 atoms): 280 to 1,329 s each on 8 vCPUs (AMD EPYC, Intel Xeon).", "HSE06 band edges of the host in our DFT code (5 atoms): 8 s on 16 vCPUs (AMD EPYC).", "HSE06 relaxation of the host's own cell in our DFT code (5 atoms): 14 s on 8 vCPUs (AMD EPYC).", "HSE06 band edges of the host in our DFT code (5 atoms): 40 s on 8 vCPUs (Intel Xeon).", "DD-RSH-CAM single point, with a search for lower states, in our DFT code (60 atoms): 703 s on 8 vCPUs (Intel Xeon).", "DD-RSH-CAM relaxation, with a search for lower states, in our DFT code, 7 runs (60 to 61 atoms): 461 to 4,756 s each on 8 vCPUs (AMD EPYC, Intel Xeon).", "DD-RSH-CAM band edges of the host in our DFT code (5 atoms): 9 s on 16 vCPUs (AMD EPYC).", "DD-RSH-CAM relaxation of the host's own cell in our DFT code (5 atoms): 21 s on 8 vCPUs (AMD EPYC).", "DD-RSH-CAM band edges of the host in our DFT code (5 atoms): 21 s on 8 vCPUs (AMD EPYC).", "HSE06 single point of a reference in our DFT code (12 atoms): 20 s on 8 vCPUs (AMD EPYC).", "r²SCAN single point, with a search for lower states, in our DFT code, 2 runs (60 to 61 atoms): 35 to 41 s each on 8 vCPUs (AMD EPYC).", "r²SCAN single point of a reference in our DFT code (12 atoms): 4 s on 8 vCPUs (AMD EPYC)."]}